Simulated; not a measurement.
{"formula": "Bi12SiO20", "space_group": "I23", "property": "Seebeck coefficient against doping and temperature", "of": {"carriers": "holes"}, "method": {"name": "Boltzmann equation at a constant relaxation time, on HSE06's bands with spin–orbit coupling, as our own script fitted them to its levels and r²SCAN's", "program": "The DFT code and BoltzTraP2 26.3.1"}, "notes": ["BoltzTraP2 interpolated the bands from 55 k-points that symmetry leaves distinct, and misses further points near the edges by about 2 meV.", "Each mass is that of one parabolic band with as many holes and the same conductivity or Seebeck coefficient.", "While one sign of carrier conducts, the coefficient depends on how the relaxation time changes with energy, and not on its length. The second set of values has scattering in proportion to the density of states, which in doped crystals missed measurements by more, nearly always falling short, and sometimes had the wrong sign.", "The highest power factor is sought among the dopings of 10¹⁷ to 10²¹ per cm³ that give the coefficient the carriers' own sign, and leave the Fermi level within 0.5 eV of the gap.", "Doping only moves the Fermi level in the static crystal's bands, which is crude at 10²¹ per cm³. Phonon drag and polarons are left out, and whether the crystal can be so doped or so heated isn't calculated.", "The remaining notes are on the crystal's structure and ground state.", "With spin–orbit coupling a gap in r²SCAN is usually too narrow, so it needn't be nearer the real one than the gap without."], "caution": "Some of these results are doubtful; see the notes after them.", "structure": {"cell": {"a": 10.147}, "sites": [["Bi", "24f", 0.0162, 0.1759, 0.3178], ["Si", "2a", 0, 0, 0], ["O", "8c", 0.1972, 0.1972, 0.1972], ["O", "8c", 0.4061, 0.4061, 0.4061], ["O", "24f", 0.0136, 0.3667, 0.7503]], "relaxed_in": "r²SCAN", "starting_structure": "a measured one from the Crystallography Open Database"}, "values": {"net_doping_per_cm3": [1e+18, 1e+19, 1e+20, 1e+21], "seebeck_coefficient_microvolt_per_K": {"300 K": [612, 415, 228, 80], "600 K": [713, 515, 319, 139], "900 K": [762, 564, 367, 176]}, "seebeck_coefficient_with_scattering_by_density_of_states_microvolt_per_K": {"300 K": [518, 323, 150, 16], "600 K": [634, 436, 242, 70], "900 K": [697, 499, 302, 119]}, "conductivity_over_relaxation_time_1e18_per_ohm_m_s": {"300 K": [0.018, 0.18, 1.7, 13], "600 K": [0.012, 0.12, 1.2, 9.7], "900 K": [0.0088, 0.088, 0.87, 7.4]}, "fermi_level_below_the_valence_band_top_eV": {"300 K": [-0.11, -0.05, 0.01, 0.12], "600 K": [-0.3, -0.18, -0.06, 0.08], "900 K": [-0.52, -0.34, -0.16, 0.03]}, "conductivity_mass_in_electron_masses": {"300 K": [1.6, 1.6, 1.7, 2.2], "600 K": [2.3, 2.3, 2.3, 2.9], "900 K": [3.2, 3.2, 3.3, 3.8]}, "seebeck_mass_in_electron_masses": {"300 K": [2.5, 2.5, 2.6, 2.8], "600 K": [2.7, 2.7, 2.8, 2.7], "900 K": [2.7, 2.7, 2.7, 2.6]}, "highest_power_factor_over_relaxation_time_1e10_W_per_m_K2_s": {"300 K": 11, "600 K": 20, "900 K": 23}, "doping_at_that_power_factor_per_cm3": {"300 K": 3e+20, "600 K": 6e+20, "900 K": 9e+20}, "seebeck_coefficient_at_that_power_factor_microvolt_per_K": {"300 K": 148, "600 K": 175, "900 K": 188}, "gap_of_these_bands_eV": 3.23}, "ground_state": {"method": "r²SCAN", "program": "dft", "energy_above_hull_meV_per_atom": 0, "magnetic_order": "none"}, "notes_on_the_results": {"notes": ["The bands are r²SCAN's, corrected by a fit to HSE06's own levels at 33 k-points. Near the edges the fit misses a point that is left out of it by about 5 meV, on average.", "The bands have a gap of 3.23 eV, against a gap of 2.57 eV in r²SCAN with spin–orbit coupling.", "Within 0.3 eV of their top, the valence bands have maxima at Γ (one valley, shared by 3 bands).", "The remaining notes are on the crystal's structure and ground state.", "The ground state's band edges weren't searched for again with spin–orbit coupling, so its gap with that may be too wide.", "Without spin–orbit coupling, a wide gap in r²SCAN of an oxide of Bi is typically within about 10% of the measured edge of absorption."], "on_the_method": {"known_error": "In our only tests with gaps over 1 eV in r²SCAN, on three oxides and TiCoSb, whose gaps reach 2.2 eV, it fell short of all 14 measured coefficients, typically by a third."}}, "run_times": {"this_property": ["r²SCAN+SOC single point with band energies, 5 runs (33 atoms, 3×3×3 k-mesh): from 26 s (bands at 4 k-points) to 2.1 min (bands at 38 k-points) on 16 vCPUs (AMD EPYC), summing to 5.5 min.", "Gaussian-process model of a hybrid's correction to the bands, 3 runs: 1 s each on 4 vCPUs (AMD EPYC), summing to 3 s.", "HSE06+SOC single point with band energies, 5 runs (33 atoms, 2×2×2 k-mesh, bands at 6 k-points, light settings): 4.9 to 5.5 min each on 32 vCPUs (AMD EPYC), summing to 26 min.", "BoltzTraP2, band interpolation and Boltzmann transport (33 atoms, 36 bands, 55 irreducible k-points): 4 s on 4 vCPUs (AMD EPYC).", "BoltzTraP2, band interpolation and search for valleys (33 atoms, 36 bands, 55 irreducible k-points): 2 s on 4 vCPUs (AMD EPYC).", "Together these used 15 vCPU-hours."]}}